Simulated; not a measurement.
{"formula": "ZnNiTiO4", "space_group": "P4_122", "property": "magnetic ground state among collinear orders", "method": {"name": "r²SCAN+U (U = 2.4 eV on Ni and 1.4 eV on Ti)", "program": "dft", "known_error": "On oxides and halides with a U in our tests, it told rightly whether a magnet has a net moment or is an antiferromagnet in 158 of 184, missed measured ordered moments by 0.3 μB on average, and gave an order to 10 of 11 that really have none. Its competing phases and elements may have used any of our builds. Put on one zero, their energies agreed within 0.13 meV per atom in nine of ten, but about one magnetic run in fifty ended in another state."}, "notes": ["The moments are spins alone, and a site's is that within a sphere whose radius is about 0.4 of its atom's shortest bond.", "A label such as O1 counts that element's sites, in the structure's order.", "In our tests on oxides of divalent Mn or Ni, the gap in r²SCAN with a U was mostly too narrow, by up to 1.8 eV."], "caution": "Some of these results are doubtful; see the notes after them.", "structure": {"cell": {"a": 5.955, "c": 8.371}, "sites": [["Zn", "4c", 0.2508, 0.2508, 0.375], ["Ni", "4a", 0, 0.2498, 0], ["Ti", "4b", 0.5, 0.2347, 0], ["O", "8d", 0.0236, 0.261, 0.7529], ["O", "8d", 0.2622, 0.4836, 0.9842]], "relaxed_in": "r²SCAN+U (U = 2.4 eV on Ni and 1.4 eV on Ti)", "starting_structure": "a guess, made by putting other elements into another crystal's structure, and relaxing or resizing it with learned potentials"}, "values": {"magnetic_order": "antiferromagnetic", "kind_of_order_is_decided_in_this_method": true, "net_moment_μB_per_formula_unit": 0.0, "site_moments_μB": {"Ni": [1.68, -1.68], "O1": [0.07, -0.07], "O2": [0.04, -0.04]}, "list_of_orders": [{"order": "the ground state's order (spins opposed in none of the Ni–Ni pairs at 2.97 Å, half at 5.14 Å, all at 5.15 Å and all at 5.96 Å)", "energy_meV_per_magnetic_atom": -2.1}, {"order": "parallel spins", "energy_meV_per_magnetic_atom": 0}, {"order": "spins opposed in half of the Ni–Ni pairs at 2.97 Å, half at 5.14 Å, half at 5.15 Å and all at 5.96 Å", "energy_meV_per_magnetic_atom": 0.3}, {"order": "spins opposed in all of the Ni–Ni pairs at 2.97 Å, half at 5.14 Å, none at 5.15 Å and all at 5.96 Å", "energy_meV_per_magnetic_atom": 3.0}]}, "ground_state": {"method": "r²SCAN+U", "program": "dft", "energy_above_hull_meV_per_atom": 0}, "notes_on_the_results": {"notes": ["By their coarse meshes of k-points, the list's energies can be several meV off.", "Spins are parallel out to 2.97 Å, and opposed in half of the Ni–Ni pairs at 5.14 Å and in all at 5.15 Å. The spins form (110) layers 2.1 Å apart, two up and two down.", "This is the lowest state found from eight collinear starts. The list's distances and energies, per Ni, are from rougher runs with fewer k-points, on the structure relaxed from parallel spins. With the full k-points, and relaxed only where that promised a gain, this state lies 2.1 meV per Ni below parallel spins. Relaxing this order promised next to no gain, so its structure is the one to which the parallel start relaxed. The list leaves out further states, from +3.1 up."]}}